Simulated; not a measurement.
{"formula": "MnSiO3", "space_group": "Cmme", "property": "relaxed structure and ground state", "method": {"name": "revPBE", "program": "dft", "in_general": "The crystal is relaxed with density functional theory in a plane-wave PAW code, using revPBE, a GGA functional, with spin. DFT starts from a learned potential's guess (PET-MAD or PET-OMat) where that lies near the starting structure, and from the starting structure too where the guess goes far. A few collinear magnetic orders are tried wherever a moment survives, and the relaxation keeps the starting symmetry unless such an order lowers it. All this is at 0 K, for perfectly ordered crystals, without zero-point energy, spin–orbit coupling, a Hubbard U or long-range dispersion forces."}, "values": {"volume_Å3_per_atom": 15.37, "density_g_per_cm3": 2.83, "formation_energy_eV_per_atom": -2.119, "band_gap_eV": 2.51, "least_direct_gap_eV": 2.58, "magnetic_order": "antiferromagnetic", "net_spin_moment_μB_per_formula_unit": 0.0, "largest_atomic_spin_moment_μB": 3.85}, "structure": {"cell": {"a": 5.472, "b": 9.801, "c": 5.732}, "sites": [["Mn", "4a", 0.25, 0, 0], ["Si", "4g", 0, 0.25, 0.3409], ["O", "4f", 0.25, 0.25, 0.5], ["O", "8m", 0, 0.1117, 0.1796]], "relaxed_in": "revPBE", "starting_structure": "a measured one from the Crystallography Open Database", "before_relaxation": {"space_group": "P2_1/c", "cell": {"a": 9.627, "b": 9.179, "c": 5.298, "beta": 103.29}, "sites": [["Mn", "4e", 0.2465, 0.0181, 0.4757], ["Mn", "4e", 0.249, 0.6507, 0.4809], ["Si", "4e", 0.0498, 0.1646, 0.805], ["Si", "4e", 0.4569, 0.1615, 0.2431], ["O", "4e", 0.1017, 0.2106, 0.1166], ["O", "4e", 0.1226, 0.659, 0.768], ["O", "4e", 0.1294, 0.0185, 0.7544], ["O", "4e", 0.3709, 0.6587, 0.1921], ["O", "4e", 0.3794, 0.0058, 0.2156], ["O", "4e", 0.3976, 0.2367, 0.4846]]}}, "measured": ["The calculation began from the structure of COD 1544671 (Tokonami et al., Mineralogical Journal 9, 424, 1979)."], "notes_on_the_results": {"notes": ["Relaxed MnSiO₃: space group Cmme, 10 atoms in the primitive cell, 15.37 Å³ per atom, 2.83 g/cm³", "The crystal began in space group P2_1/c with 40 atoms in the primitive cell, and ended within 0.03 Å of this higher symmetry.", "Neighbours: Mn has 4 O at 2.03 Å and 2 Mn at 2.74 Å [MnO₄ tetrahedron, angles 95 to 119°]. Si has 4 O at 1.64 Å [SiO₄ tetrahedron]. O1 has 2 Si at 1.64 Å (180° apart). O2 has 1 Si at 1.64 Å and 2 Mn at 2.03 Å. The shortest Si–Si distance is 3.29 Å and Mn–Si 3.42 Å.", "DFT ends in this structure both from the starting structure and from a learned potential's guess.", "Formation energy: −2.119 eV per atom, from α-Mn (space group I-43m, taken as ferrimagnetic, unlike the real metal), Si (space group Fd-3m) and O₂ molecules.", "Magnetism: antiferromagnetic, with no net moment. Spins are opposed in all of the Mn–Mn pairs at 2.74 Å. The spins form alternating (110) layers, 2.4 Å apart. The moments within atomic spheres, whose radii are about 0.4 of each atom's shortest bond and so grow with it, are Mn ±3.85 μB.", "This is the lowest state found from 77 collinear starts. On one structure close to the final one, rougher runs with fewer k-points give the states these energies in meV per Mn, by the share of Mn–Mn pairs that are opposed: this order (all at 2.74 Å, all at 4.90 Å and none at 5.73 Å), −257; all at 2.74 Å, all at 4.90 Å and half at 5.73 Å, −257; all at 2.74 Å, all at 4.90 Å and all at 5.73 Å, −257; all at 2.74 Å, none at 4.90 Å and all at 5.73 Å, −252; parallel, 0. With each relaxed and with the full k-points, this state lies 165 meV per Mn below parallel spins. The list leaves out further states, from −252 up.", "Band gap (revPBE): 2.51 eV, indirect, from a point near k = (0.44, 0, 0) to Γ. The least direct gap is 2.58 eV, at Γ. Here k is in the reciprocal axes of the conventional cell."]}, "run_times": {"this_calculation": ["The learned potential PET-OMat, first guess at the structure, which DFT may not use (40 atoms): 13 s on 4 vCPUs (Intel Xeon).", "revPBE single point, 17 runs (spin-polarised): from 10 s (40 atoms, 12 k-points, light settings) to 25 s (40 atoms, 20 k-points) on 4 vCPUs (AMD EPYC), summing to 5.1 min.", "revPBE single point, 69 runs (spin-polarised): from 5 s (40 atoms, 12 k-points, light settings) to 41 s (80 atoms, 16 k-points, light settings) on 16 vCPUs, summing to 15 min.", "revPBE relaxation, 13 runs (40 atoms, spin-polarised): from 11 s (16 k-points, 7 steps) to 2.0 min (20 k-points, 7 steps) on 16 vCPUs, summing to 8.8 min.", "revPBE single point with band energies (10 atoms, 300 k-points, bands at 84 k-points, spin-polarised): 13 s on 16 vCPUs (AMD EPYC).", "revPBE single point with band energies (10 atoms, 300 k-points, bands at 11 k-points, spin-polarised): 13 s on 4 vCPUs (AMD EPYC).", "Together these used 6.9 vCPU-hours."]}}